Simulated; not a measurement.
{"formula": "HfRh4Zn2Ge", "space_group": "P4/mmm", "property": "optical response and colour of a metal", "method": {"name": "r²SCAN", "program": "dft", "known_error": "In our tests on 21 metals, its reflectance near 633 nm missed the measured one by 4 percentage points in the median, but by 19 to 28 in copper, TiN and AuAl₂, and in an earlier test by 38 in VN."}, "notes": ["The spectrum is that of independent particles, without local fields or spin–orbit coupling. The free electrons' damping isn't calculated, but taken as 0.1 eV. The transitions between bands are smeared by 0.1 eV, and their lifetimes, which would smooth peaks and dips, are left out.", "A reflectance is a flat surface's at normal incidence, and the colour is that of its mirror reflection in daylight. They and ε are means over polarisations. The film is free-standing and has that mean ε, and the sunlight is AM1.5G. The sphere is far smaller than the wavelength, and a value for a range is a mean over photon energy. The dip is the lowest clear local minimum from 390 to 750 nm, and its place is only rough.", "The lowest plasmon is taken as the first energy at which ε₁ rises through zero with an ε₂ under 2, or under 5 if that zero is sharp. The strongest peak of energy loss can lie far higher. Over 8 eV ε₁ often grazes zero, so the plasmon can be many eV wide, and another zero could have counted. Its energy hasn't been tested against measurement."], "values": {"unscreened_plasma_energy_of_free_electrons_eV": 3.31, "least_unscreened_plasma_energy_over_polarisations_eV": 3.09, "polarisation_of_plasmon_and_onset": "along c", "lowest_plasmon_eV": 17.58, "interband_onset_eV": null, "reflectance_percent": {"450 nm": 50, "550 nm": 53, "633 nm": 47, "650 nm": 47}, "permittivity_at_633_nm": {"ε1": 11, "ε2": 18}, "dip_in_reflectance": {"wavelength_nm": 650, "reflectance_percent": 47}, "interband_ε2": {"0.5 eV": 18, "0.75 eV": 45, "1 eV": 24, "1.25 eV": 24, "1.5 eV": 24, "2 eV": 19, "3 eV": 17, "5 eV": 11}, "colour_CIELAB": {"L*": 77, "a*": -4, "b*": 1, "C*": 5}, "sunlight_absorbed_by_an_opaque_piece_percent": 48, "daylight_through_a_10_nm_film_percent": 19, "width_of_hyperbolic_range_eV": 0.0, "absorption_of_a_small_sphere_in_water_um2_per_um3": {"400 to 700 nm": 11, "700 to 1350 nm": 4.6}, "mean_interband_ε2_from_800_to_2500_nm": 29}, "structure": {"cell": {"a": 4.211, "c": 6.417}, "sites": [["Hf", "1a", 0, 0, 0], ["Rh", "4i", 0, 0.5, 0.2664], ["Zn", "1b", 0, 0, 0.5], ["Zn", "1c", 0.5, 0.5, 0], ["Ge", "1d", 0.5, 0.5, 0.5]], "relaxed_in": "r²SCAN", "starting_structure": "a calculated one from the Open Quantum Materials Database"}, "ground_state": {"method": "r²SCAN", "program": "dft", "energy_above_hull_meV_per_atom": 0, "magnetic_order": "none"}, "notes_on_the_results": {"notes": ["The free electrons' plasma energy is 3.31 eV (3.1 across c and 3.7 along c). The plasmon is given for light polarised along c, where the crystal conducts best. That polarisation's ε₁ first rises through zero at 0.43 eV, but with an ε₂ of 26 that is too damped to count as a plasmon. The lowest zero that is sharp, or has little loss, is the plasmon at 17.58 eV.", "Up to 8 eV, the mean ε₂ of the transitions between bands has local peaks of 45 at 0.8 eV and 25 at 2.3 eV. For light polarised along c, the ε₂ of the transitions between bands is already over 1 at 0.3 eV, the lowest energy that is looked at, so no onset is given. A clear window, in which it stays under 1 just above the plasmon, is looked for only where the plasmon lies under 5 eV.", "The absorption of a small sphere of it in water has no strong, clear peak between 0.5 and 5 eV, but rises to 39 μm² per μm³ by 5 eV. The sphere's plasmon needs ε₁ near −3.5 and a small ε₂.", "From 2.93 eV to 3.50 eV, ε₁ is negative for one polarisation and positive for another, and that is the widest of several such stretches. But to count as hyperbolic it has to be larger in size than ε₂ in both, and no such range is 0.05 eV wide. Within that stretch it comes nearest at 3.25 eV, where ε is 2.6 + 14i across c and −2.5 + 14i along c."]}, "run_times": {"this_property": ["r²SCAN single point with independent-particle optics (8 atoms, 500 k-points, 61 empty bands, k·p interpolation between the k-points): 25 min on 4 vCPUs (AMD EPYC)."]}}